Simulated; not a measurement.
{"formula": "CePtSn", "space_group": "Pnma", "property": "electric field gradients and quadrupole couplings", "method": {"name": "r²SCAN", "program": "dft", "known_error": "These runs use the DFT code's usual PAW data, as the ground state did."}, "notes": ["The gradients are for atoms at rest. Vzz is the tensor's principal value of largest size.", "Spin–orbit coupling is left out, which can move the gradients at and beside Ce, Pt and Sn. In our tests it moved some heavy elements' by next to nothing, and Bi's in Bi₂Se₃ by over half.", "We haven't compared a gradient at Pt with measurement, so the known error doesn't cover it.", "The gradients are those of the magnetic state, whose order, uneven filling of the orbitals or slight distortion can give a site a gradient or an asymmetry that the structure's symmetry forbids. Where it makes a site's atoms differ, the largest is given.", "The remaining notes are on the crystal's structure and ground state.", "r²SCAN leaves the 4f electron of trivalent Ce at the Fermi level, which can make an insulator a metal. A partly filled 4f shell has several states in r²SCAN, and a calculation can end in one that is up to 0.1 eV per atom above the lowest.", "r²SCAN can give a metal moments that are too large, or that the real one lacks, and can choose the wrong order."], "caution": "Some of these results are doubtful; see the notes after them.", "values": {"sites": {"Ce": {"Vzz_1e21_V_per_m2": null}, "Pt": {"Vzz_1e21_V_per_m2": 13.6, "asymmetry": 0.47, "Vzz_axis": "at 88° to its shortest bond (to Sn)"}, "Sn": {"Vzz_1e21_V_per_m2": 9.51, "asymmetry": 0.15}}}, "structure": {"cell": {"a": 7.489, "b": 4.658, "c": 8.039}, "sites": [["Ce", "4c", 0.0131, 0.25, 0.1977], ["Pt", "4c", 0.2861, 0.25, 0.9112], ["Sn", "4c", 0.1764, 0.25, 0.5842]], "relaxed_in": "r²SCAN", "starting_structure": "a measured one from the Crystallography Open Database"}, "ground_state": {"method": "r²SCAN", "program": "dft", "energy_above_hull_meV_per_atom": 0, "magnetic_order": "antiferromagnetic", "kind_of_order_is_decided_in_this_method": false}, "notes_on_the_results": {"notes": ["In 10²¹ V/m², Vzz comes out as −3.31 (asymmetry 0.29) at Ce. That isn't given as a value, since the f shell may be partly filled, and this calculation can't be relied on for which of its orbitals are filled.", "By Löwdin's projections in the DFT code, Pt's d orbitals hold 8.99 electrons, and dxy + dx²−y² − (dxz + dyz)/2 − dz² is 0.00, with z along the axis of Vzz. These counts move charge from anions to cations, so they compare only between sites with like neighbours, and to about 0.03 electron. A positive imbalance makes Vzz more positive, but uneven p orbitals, which aren't counted, often outweigh it.", "The gradient at Pt is what is left of large parts that cancel.", "At Sn, a coarser mesh of k-points may change the gradient by up to a quarter, or by 0.04 × 10²¹ V/m² where it is small.", "The remaining notes are on the crystal's structure and ground state.", "The crystal's relaxation began in space group Pna2_1 with 12 atoms in the primitive cell, and ended within 0.03 Å of the higher symmetry of space group Pnma.", "The magnetic order is undecided, since the lowest states are too close to rank with confidence."]}, "run_times": {"this_property": ["r²SCAN single point with electric field gradients (24 atoms, 360 k-points, spin-polarised): 4.4 min on 16 vCPUs (Intel Xeon).", "r²SCAN single point with electric field gradients on a coarser k-mesh as a check (24 atoms, 160 k-points, spin-polarised): 4.1 min on 16 vCPUs (Intel Xeon).", "r²SCAN single point (24 atoms, 192 k-points, spin-polarised): 5.5 min on 16 vCPUs (AMD EPYC).", "Together these used 3.7 vCPU-hours."]}}